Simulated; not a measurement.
{"formula": "Sc", "space_group": "P6_3/mmc", "property": "relaxed structure and ground state", "method": {"name": "PBE", "program": "dft", "in_general": "The crystal is relaxed with density functional theory in a plane-wave PAW code, using PBE, a GGA functional, with spin. DFT starts from a learned potential's guess (PET-MAD or PET-OMat) where that lies near the starting structure, and from the starting structure too where the guess goes far. A few collinear magnetic orders are tried wherever a moment survives, and the relaxation keeps the starting symmetry unless such an order lowers it. All this is at 0 K, for perfectly ordered crystals, without zero-point energy, spin–orbit coupling, a Hubbard U or long-range dispersion forces."}, "values": {"volume_Å3_per_atom": 24.64, "density_g_per_cm3": 3.03, "formation_energy_eV_per_atom": 0.0, "band_gap_eV": 0.0, "magnetic_order": "none"}, "structure": {"cell": {"a": 3.32, "c": 5.162}, "sites": [["Sc", "2c", "1/3", "2/3", 0.25]], "relaxed_in": "PBE", "starting_structure": "a measured one from the Crystallography Open Database", "before_relaxation": {"space_group": "P6_3/mmc", "cell": {"a": 3.309, "c": 5.268}, "sites": [["Sc", "2c", "1/3", "2/3", 0.25]]}}, "measured": ["Measured at an unlisted temperature: a = 3.309 Å and c = 5.268 Å (Saw et al., Physical Review B, 1983; COD 9011704). The relaxed volume is 1.4% smaller."], "notes_on_the_results": {"notes": ["Relaxed Sc: space group P6_3/mmc, 2 atoms in the primitive cell, 24.64 Å³ per atom, 3.03 g/cm³", "Neighbours: Sc has 12 Sc (6 at 3.21 and 6 at 3.32 Å) [anticuboctahedron].", "Formation energy: 0.000 eV per atom, from hcp Sc (space group P6_3/mmc).", "Magnetism: no moments. No lower state came from starting with parallel or opposed spins. The first, coarse run had moments, which died in the relaxation.", "Band gap (PBE): none, so it is a metal. The density of states at the Fermi level, averaged over about 0.1 eV, is 2.09 per eV per atom."]}, "run_times": {"this_calculation": ["PBE single point, 7 runs: from 1 s (2 atoms, 245 k-points, spin-polarised) to 10 s (4 atoms, 784 k-points, spin-polarised, light settings) on 4 vCPUs, summing to 28 s.", "PBE relaxation, 3 runs (2 atoms): from 12 s (5,200 k-points, 4 steps) to 44 s (2,250 k-points, spin-polarised, 6 steps) on 4 vCPUs, summing to 78 s.", "PBE single point with band energies (2 atoms, 1,152 k-points, bands at 326 k-points): 2 s on 4 vCPUs (AMD EPYC).", "Together these used 7.2 vCPU-minutes."]}}